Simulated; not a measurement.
{"formula": "AcCoAsO6", "space_group": "C2", "property": "refractive index and optical absorption", "method": {"name": "r²SCAN+U by independent particles, moved to HSE06's gap, without excitons, local fields, phonons or spin–orbit coupling", "program": "dft", "known_error": "We have no test on magnets, and in our tests on 54 other crystals with direct gaps over 1.2 eV, it missed the refractive index measured below the gap by 3% on average."}, "notes": ["In a magnet one shift for all transitions is crude, and those within an ion's own shell, which colour many such crystals, are missing.", "The onsets share the error of HSE06's gap. In our tests on 44 magnetic insulators of 3d metals, HSE06 missed the measured gap, mostly an edge of absorption, by 0.7 eV on average, and was usually too wide.", "The remaining notes are on the crystal's structure and ground state.", "The crystal's structure is within 0.1 Å of space group P312.", "In our tests on oxides, the gap in r²SCAN with a U missed measured ones by 0.5 eV on average, and was about as often too wide as too narrow.", "r²SCAN+U can choose the wrong magnetic order, or give one to a crystal that really has none.", "With a U, an order of the d orbitals can distort a crystal far more than it really does."], "caution": "The crystal's structure or ground state is in some doubt; see the notes after the results.", "values": {"refractive_index_at_long_wavelengths": 2.16, "electronic_permittivity": 4.69, "refractive_index_at_589_nm": 2.28, "refractive_index_at_589_nm_by_polarisation": {"at 18° from c": 2.16, "at 19° from a": 2.32, "along b": 2.35}, "birefringence_at_long_wavelengths": 0.136, "birefringence_at_589_nm": 0.184, "abbe_number": 12, "onset_of_direct_absorption_at_1_per_μm_eV": 3.07, "onset_above_band_gap_eV": 0.04, "onset_of_direct_absorption_at_10_per_μm_eV": 3.56, "direct_absorption_at_589_nm_per_μm": 0, "efficiency_of_an_ideal_solar_cell_0.5_μm_thick_by_direct_absorption_percent": 3.7}, "structure": {"cell": {"a": 4.945, "b": 8.491, "c": 5.396, "beta": 90.65}, "sites": [["Co", "2a", 0, 0, 0], ["Ac", "2b", 0, 0.3311, 0.5], ["As", "2a", 0, 0.6626, 0], ["O", "4c", 0.1131, 0.8264, 0.1939], ["O", "4c", 0.1875, 0.5238, 0.1948], ["O", "4c", 0.1977, 0.1363, 0.1945]], "relaxed_in": "r²SCAN+U (U = 2.3 eV on Co)", "starting_structure": "a calculated one from the Alexandria database"}, "ground_state": {"method": "r²SCAN+U", "program": "dft", "energy_above_hull_meV_per_atom": 107, "magnetic_order": "antiferromagnetic"}, "notes_on_the_results": {"notes": ["Every transition is moved up by 1.21 eV, which makes the least direct gap 3.04 eV, as in HSE06. That is also its band gap.", "The transition across r²SCAN+U's least direct gap is weak: its Kane energy 2|p|²/m is 0.07 eV, as a mean over polarisations. No transition at that point up to 3.0 eV higher has a mean Kane energy of 1 eV.", "Some polarisation reaches 1 per μm at 3.04 eV, and at 3.20 eV all of them do, a spread of 0.16 eV. The first polarisation lies along a and the last along c, 86° apart.", "Up to 10 eV, the mean ε₂, smoothed by 0.1 eV, has peaks of 5.7 at 4.3 eV, 2.8 at 6.5 eV and 3.0 at 9.2 eV.", "Sunlight (AM1.5G) offers 1.7 mA/cm² above the band gap of 3.04 eV, of which a film 500 nm thick on a mirror, with no reflection at its front, absorbs 1.5. With only the radiative loss of a perfect absorber with that gap, a film's efficiency would be 3.7%.", "The remaining notes are on the crystal's structure and ground state.", "The crystal's relaxation began in space group P312 with 9 atoms in the primitive cell, and didn't keep that symmetry."]}, "run_times": {"this_property": ["HSE06 single point with band energies (18 atoms, 36 k-points, bands at 5 k-points, spin-polarised): 2.3 min on 32 vCPUs (Intel Xeon).", "r²SCAN+U single point with independent-particle optics, 2 runs (18 atoms, 192 k-points, spin-polarised): 2.8 min (1 k-point for the optics, 60 empty bands) and 43 min (85 empty bands, k·p interpolation between the k-points) on 16 vCPUs (Intel Xeon).", "Together these used 13 vCPU-hours."]}}